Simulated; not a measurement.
{"formula": "MgB9N", "space_group": "R-3m", "property": "relaxed structure and formation energy", "method": {"name": "r²SCAN", "program": "dft", "known_error": "On alloys and other crystals with few anions or none in our tests, it missed measured formation enthalpies by 0.05 eV per atom and volumes by 1.5% on average."}, "notes": ["A learned potential took the relaxation's first steps, and DFT finished it. No distortion of lower symmetry was looked for, except any that an order of spins or orbitals brings, so the crystal may be unstable against one.", "The hull is built from a list of measured and predicted phases of these elements, in the same method. Most of those were relaxed by a learned potential and then loosely by DFT, which in a few left the potential's cell as it was.", "A label such as B1 counts that element's sites, in the structure's order.", "The formation energy is relative to hcp Mg, α-rhombohedral B and N₂ molecules.", "Our list of phases has no other structure of this formula, so none was compared.", "The gap in r²SCAN is typically 20 to 30% too narrow, by our tests."], "values": {"formation_energy_eV_per_atom": -0.435, "energy_above_hull_meV_per_atom": 0, "cohesive_energy_eV_per_atom": 6.09, "band_gap_eV": 1.89, "gap_is_direct": false, "least_direct_gap_eV": 1.92, "density_g_per_cm3": 2.6, "volume_Å3_per_atom": 7.87, "magnetic_order": "none", "dimensions_of_bonding": 3, "is_polar": false, "nearest_neighbours_Å": {"B–N": 1.52, "B–B": 1.69, "Mg–N": 2.09}, "neighbours": {"Mg": "1 N at 2.09 Å", "B1": "5 B (1 at 1.69, 2 at 1.74 and 2 at 1.76 Å)", "B2": "6 B at 1.69 to 1.80 Å", "B3": "1 N at 1.52 Å and 5 B (2 at 1.79 and 3 at 1.80 Å)", "N": "3 B at 1.52 Å and 1 Mg at 2.09 Å"}, "shortest_distances_of_other_pairs_Å": {"Mg–Mg": 3.37}, "lowest_mixture_of_other_formulas": [{"formula": "MgB7", "space_group": "Imma", "share_of_atoms": 0.595, "formation_energy_eV_per_atom": -0.16, "structure_is_from": "the Materials Project"}, {"formula": "Mg2B25", "space_group": "P-4n2", "share_of_atoms": 0.223, "formation_energy_eV_per_atom": -0.1, "structure_is_by_analogy": true}, {"formula": "BN", "space_group": "P6_3/mmc", "share_of_atoms": 0.182, "formation_energy_eV_per_atom": -1.379, "structure_is_from": "the Materials Project"}], "energy_above_that_mixture_meV_per_atom": -67}, "measured": ["Measured at 293 K: a = 5.496 Å and c = 20.087 Å (Mironov et al., Acta Crystallographica C, 2002; COD 2012796). The relaxed volume is 1.1% smaller. In the measured cell, the relaxed fractional coordinates put every atom within 0.02 Å of its measured place.", "Measured: density 2.57 g/cm³ (trigonal, X-ray density from lattice parameters).", "Measured: volume 7.96 Å³/atom (293 K, diffraction)."], "structure": {"cell": {"a": 5.478, "c": 19.987}, "sites": [["Mg", "6c", 0, 0, 0.1959], ["B", "18h", 0.1059, 0.8941, 0.5361], ["B", "18h", 0.1078, 0.8922, 0.0676], ["B", "18h", 0.1562, 0.8438, 0.6827], ["N", "6c", 0, 0, 0.3004]], "relaxed_in": "r²SCAN", "before_relaxation": {"source": "a measured one from the Crystallography Open Database", "space_group": "R-3m", "cell": {"a": 5.496, "c": 20.087}, "sites": [["Mg", "6c", 0, 0, 0.1969], ["B", "18h", 0.1061, 0.8939, 0.5363], ["B", "18h", 0.108, 0.892, 0.0676], ["B", "18h", 0.1561, 0.8439, 0.6827], ["N", "6c", 0, 0, 0.3005]]}}, "notes_on_the_results": {"notes": ["The relaxed crystal is itself among the listed phases, one from the Materials Project, and the Materials Project or the COD lists a sample in its space group.", "No moments survive from a start with parallel spins.", "The band gap is indirect, from the zone-boundary point k = (0, 0, 1.5) to the zone-boundary point k = (0.5, 0, 0.5). The least direct gap lies at the zone-boundary point k = (0.5, 0, 0.5). Here k is in the reciprocal axes of the conventional cell."]}, "run_times": {"relaxation_and_ground_state": ["r²SCAN single point, 2 runs (22 atoms): 5 s (245 k-points) and 10 s (108 k-points, spin-polarised) on 4 vCPUs (AMD EPYC).", "r²SCAN relaxation (22 atoms, 108 k-points, 6 steps): 7 s on 16 vCPUs (AMD EPYC).", "r²SCAN single point with band energies (22 atoms, 108 k-points, bands at 51 k-points): 5 s on 16 vCPUs (AMD EPYC).", "r²SCAN single point with band energies, 2 runs (22 atoms, 108 k-points): 4 s (bands at 11 k-points) and 7 s (bands at 32 k-points) on 4 vCPUs (AMD EPYC).", "Together these used 4.9 vCPU-minutes."]}}